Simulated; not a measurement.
{"formula": "BaFe2(PO4)2", "space_group": "P1", "property": "lattice thermal conductivity", "of": {"temperature_K": 600}, "method": {"name": "the phonons' Boltzmann equation with three-phonon, four-phonon and isotope scattering but none by spins, and wave-like tunnelling between branches, on forces from r²SCAN+U", "program": "The DFT code, phono3py 4.13 and FourPhonon 1.3, with our own scripts for the force constants", "known_error": "In our test of r²SCAN near 300 K on 7 crystals with such strongly damped phonons, it was typically a factor of 1.4 from the measured value, and mostly too low. None of those was a metal or a magnet, or held hydrogen."}, "notes": ["The crystal is taken as perfectly ordered, and any mixing of its elements on one kind of site, as in a solid solution, would usually lower the conductivity, and greatly if their masses differ widely.", "The conductivity is a mean over directions, for the perfect lattice as it is at 0 K, whether or not that survives to this temperature.", "The force constants were fitted to the forces in 142 randomly displaced supercells, with Born charges found by perturbation theory with PBEsol+U, on the crystal as relaxed in that, with a U of 3.5 eV on Fe.", "The forces are those of the antiferromagnetic state that was calculated, at 0 K. Heat that the spins carry is left out, and so is their scattering of phonons. That scattering would lower the lattice's part, above all where the spins are disordered. In our test at 300 K, MnF₂, MnO and MnTe, and NiO and Fe₂O₃ with a U, came out at 0.7 to 1.4 times their measured conductivities, but Cr₂O₃ at 3.4 times.", "The strongest bonds set the cubic forces' share, which says little of a loosely held atom.", "The carriers' medians are weighted by the heat that each mode carries, and that of the free path needn't be the product of the other two. These medians follow whichever modes still carry the heat, so more scattering can raise them.", "The carriers' speed along a direction is only its part that way, and the figures that name no direction are of the mean.", "Branches are counted from the lowest at each wavevector.", "The phonons' mesh has 605 wavevectors, and a listed mode's share of the heat is that of all its equivalent wavevectors together. The modes nearest Γ also stand for the longer waves that the mesh misses, so their shares, and those of the lowest frequencies, depend on the mesh. The four-phonon rates are sampled at random, so the lifetime and share of a mode that is scattered mostly that way can be far off.", "Tunnelling between branches is in the conductivity, and is left out of the shares of the heat and of the medians.", "The heat capacity and the diffusivity too are the vibrations' alone.", "Wavevectors q are in the reciprocal axes of the conventional cell.", "The remaining notes are on the crystal's structure and ground state.", "In our tests on oxides, the gap in r²SCAN with a U missed measured ones by 0.5 eV on average, and was about as often too wide as too narrow.", "r²SCAN+U can choose the wrong magnetic order, or give one to a crystal that really has none.", "With a U, an order of the d orbitals can distort a crystal far more than it really does."], "caution": "Some of these results are doubtful; see the notes after them.", "values": {"conductivity_W_per_m_K": 1.7, "conductivity_by_axis_W_per_m_K": {"a": 2.0, "b": 2.1, "c": 1.2}, "principal_conductivities_W_per_m_K": [1.1, 2.0, 2.2], "isotopically_pure_conductivity_W_per_m_K": 1.7, "conductivity_in_100_nm_grains_W_per_m_K": 1.6, "conductivity_by_axis_within_one_100_nm_grain_W_per_m_K": {"a": 1.8, "b": 1.9, "c": 1.1}, "frequency_below_which_heat_is_carried_in_100_nm_grains_cm-1": {"50%": 80, "90%": 523}, "percent_of_heat_by_the_lowest_three_branches_in_100_nm_grains": 53, "lattice_thermal_diffusivity_mm2_per_s": 0.59, "isochoric_heat_capacity_MJ_per_m3_K": 2.94, "heat_carriers": {"median_free_path_nm": 4.7, "median_speed_km_per_s": 2.6, "median_lifetime_ps": 1.9, "percent_of_heat_capacity_that_carries_half_the_heat": 1.4}, "heat_carriers_along_the_best_direction": {"median_speed_km_per_s": 2.1, "median_lifetime_ps": 1.7, "percent_of_heat_capacity_that_carries_half_the_heat": 0.95}, "heat_carriers_along_the_worst_direction": {"median_speed_km_per_s": 1.8, "median_lifetime_ps": 2.9, "percent_of_heat_capacity_that_carries_half_the_heat": 0.32}, "frequency_below_which_heat_is_carried_cm-1": {"50%": 69, "90%": 429}, "percent_of_heat_by_frequency_cm-1": {"0 to 100": 61, "100 to 200": 19, "200 to 300": 7, "300 to 400": 3, "400 to 500": 0, "500 to 600": 2, "600 to 700": 0, "700 to 800": 0, "800 to 900": 0, "900 to 1000": 3, "over 1000": 5}, "percent_of_heat_by_branch": {"1": 19, "2": 17, "3": 22, "4": 3, "5": 5, "6": 8, "7 to 39": 27}, "modes_that_carry_the_most_heat": [{"branch": 3, "at": "q = (0, 1/11, 0)", "equivalent_wavevectors": 2, "frequency_cm-1": 46, "speed_km_per_s": 5.9, "lifetime_ps": 8.6, "percent_of_heat": 3.3}, {"branch": 3, "at": "q = (1/11, 0, 0)", "equivalent_wavevectors": 2, "frequency_cm-1": 44, "speed_km_per_s": 5.7, "lifetime_ps": 7.8, "percent_of_heat": 2.8}, {"branch": 3, "at": "q = (0, 0, 1/5)", "equivalent_wavevectors": 2, "frequency_cm-1": 35, "speed_km_per_s": 4.0, "lifetime_ps": 10, "percent_of_heat": 2.2}, {"branch": 3, "at": "q = (1/11, 1/11, 0)", "equivalent_wavevectors": 2, "frequency_cm-1": 46, "speed_km_per_s": 5.6, "lifetime_ps": 5.8, "percent_of_heat": 2.0}, {"branch": 3, "at": "q = (1/11, 1/11, 1/5)", "equivalent_wavevectors": 2, "frequency_cm-1": 50, "speed_km_per_s": 5.1, "lifetime_ps": 5.1, "percent_of_heat": 1.7}, {"branch": 2, "at": "q = (1/11, 1/11, 0)", "equivalent_wavevectors": 2, "frequency_cm-1": 24, "speed_km_per_s": 3.1, "lifetime_ps": 12, "percent_of_heat": 1.4}, {"branch": 1, "at": "q = (1/11, 1/11, 0)", "equivalent_wavevectors": 2, "frequency_cm-1": 20, "speed_km_per_s": 2.8, "lifetime_ps": 15, "percent_of_heat": 1.3}, {"branch": 2, "at": "q = (1/11, 0, 0)", "equivalent_wavevectors": 2, "frequency_cm-1": 26, "speed_km_per_s": 3.5, "lifetime_ps": 9.5, "percent_of_heat": 1.3}], "heat_capacity_weighted_anharmonic_linewidth_percent_of_frequency": 5.0, "cubic_forces_at_classical_thermal_displacements_percent_of_harmonic": 20, "four_phonon_percent_of_heat_carrying_phonons_scattering": 16, "tunnelling_percent_of_conductivity": 26}, "structure": {"cell": {"a": 4.882, "b": 4.886, "c": 8.27, "alpha": 73.25, "beta": 73.7, "gamma": 60.16}, "sites": [["Ba", "1a", 0, 0, 0], ["Fe", "1a", 0.1728, 0.1665, 0.4898], ["Fe", "1a", 0.8265, 0.8405, 0.5106], ["P", "1a", 0.4232, 0.4301, 0.7279], ["P", "1a", 0.5822, 0.5793, 0.2728], ["O", "1a", 0.1552, 0.4438, 0.6528], ["O", "1a", 0.2579, 0.853, 0.3394], ["O", "1a", 0.3497, 0.3614, 0.9215], ["O", "1a", 0.4347, 0.7568, 0.6679], ["O", "1a", 0.5769, 0.2495, 0.3419], ["O", "1a", 0.6369, 0.6411, 0.0791], ["O", "1a", 0.7536, 0.1609, 0.665], ["O", "1a", 0.8579, 0.5733, 0.3352]], "relaxed_in": "r²SCAN+U (U = 2.5 eV on Fe)", "starting_structure": "a calculated one from the Materials Project"}, "ground_state": {"method": "r²SCAN+U", "program": "dft", "energy_above_hull_meV_per_atom": 0, "magnetic_order": "antiferromagnetic"}, "notes_on_the_results": {"notes": ["Those differ slightly, which adds to the error of any difference between the runs, and can by itself fail a check.", "The direction of the lowest principal value lies 4° from the normal to a and b.", "The conductivity would be 21% higher without four-phonon scattering, and 1% lower in the relaxation-time approximation.", "Our own correction for the longest sound waves, which phono3py's mesh samples poorly, gives 9% of the conductivity.", "The grains' walls are taken to scatter every phonon. The conductivity in grains includes 0.46 W/(m K) of tunnelling, which was calculated again with the walls' scattering added to the modes' widths. The values by axis within one grain include tunnelling.", "Tunnelling isn't calculated again for the mean values without four-phonon scattering and with one isotope of each element, but is held at 0.46 W/(m K).", "By the fitted force constants, the lowest optical mode at Γ is 84 cm⁻¹, with 66% of its kinetic energy on Ba, 17% on Fe and 13% on O; and the lowest mode of the waves that double the cell, at q = (0, 0, 1/2), is 54 cm⁻¹, with 76% of its kinetic energy on Ba and 13% on O. A mode can be low because its atoms are heavy, so these shares needn't show which atom is held most loosely.", "At 600 K its phonons are strongly damped. Heat then also shifts their frequencies, which is left out, and can change the value by a third or more.", "A separate calculation of its harmonic spectrum, by frozen waves, found no imaginary mode at its own wavevectors.", "The remaining notes are on the crystal's structure and ground state.", "The crystal's relaxation began in space group P-1 with 13 atoms in the primitive cell, and didn't keep that symmetry."]}, "run_times": {"this_property": ["Drawing of randomly displaced supercells: 5 s on 4 vCPUs (AMD EPYC).", "r²SCAN+U single point, 143 runs (spin-polarised): from 27 s (78 atoms, 3 k-points) to 5.8 min (104 atoms, 4 k-points) on 16 vCPUs, summing to 3.7 h.", "r²SCAN+U single point, 3 runs (spin-polarised): from 12 min (78 atoms, 4 k-points) to 27 min (130 atoms, 2 k-points) on 16 vCPUs (AMD EPYC), summing to 56 min.", "PBEsol+U single point, 2 runs (26 atoms, 36 k-points, spin-polarised): 13 to 26 s each on 16 vCPUs (AMD EPYC).", "PBEsol+U search for the lowest filling of the orbitals (26 atoms, 12 k-points, spin-polarised, light settings): 44 s on 4 vCPUs (AMD EPYC).", "PBEsol+U relaxation, 2 runs (26 atoms, spin-polarised): 34 s (36 k-points, 8 steps) and 61 s (128 k-points, 2 steps) on 16 vCPUs (AMD EPYC).", "PBEsol+U single point with band energies, 2 runs (26 atoms, 128 k-points, spin-polarised): 47 s (bands at 32 k-points) and 93 s (bands at 136 k-points) on 16 vCPUs (AMD EPYC).", "PBEsol+U DFPT permittivity and Born charges with their ground state (26 atoms, 54 k-points, 96-point k-mesh for the field's response in a reduced basis, spin-polarised): 5.4 min on 16 vCPUs (AMD EPYC).", "phono3py and FourPhonon, phonon Boltzmann transport with three-phonon scattering and randomly sampled four-phonon processes, after a fit of force constants to given forces (13 atoms, 605 three-phonon q-points): 20 min on 16 vCPUs (AMD EPYC).", "Together these used 82 vCPU-hours."]}}